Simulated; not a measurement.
{"formula": "ZrSnCl6", "space_group": "P-31c", "property": "electric field gradients and quadrupole couplings", "method": {"name": "r²SCAN+rVV10", "program": "dft", "known_error": "In our tests on 74 crystals, 83 quadrupole couplings of various elements lay typically 10% from the measured ones, and within 25% four times in five, though small ones can be far off."}, "notes": ["The gradients are for atoms at rest. Vzz is the tensor's principal value of largest size. A coupling is the size of eQVzz/h, for the isotope's tabulated quadrupole moment Q (Stone, IAEA, INDC(NDS)-0833, 2021).", "Spin–orbit coupling is left out, which can move the gradients at and beside Sn. In our tests it moved some heavy elements' by next to nothing, and Bi's in Bi₂Se₃ by over half.", "The remaining notes are on the crystal's structure and ground state.", "The gap of a halide in r²SCAN+rVV10 is typically 25 to 35% too narrow, by our tests."], "caution": "The crystal's structure or ground state is in some doubt; see the notes after the results.", "structure": {"cell": {"a": 6.874, "c": 11.442}, "sites": [["Zr", "2c", "1/3", "2/3", 0.25], ["Sn", "2a", 0, 0, 0.25], ["Cl", "12i", 0.0396, 0.3695, 0.1256]], "relaxed_in": "r²SCAN+rVV10", "starting_structure": "a guess, made by putting other elements into another crystal's structure, and relaxing or resizing it with learned potentials"}, "values": {"sites": {"Zr": {"Vzz_1e21_V_per_m2": 0.68, "asymmetry": 0.0, "isotope": "91Zr", "quadrupole_coupling_size_MHz": 2.88, "highest_NQR_line_MHz": 0.865}, "Sn": {"Vzz_1e21_V_per_m2": 2.4, "asymmetry": 0.0}, "Cl": {"Vzz_1e21_V_per_m2": -6.33, "asymmetry": 0.53, "Vzz_axis": "at 90° to its shortest bond (to Zr)", "isotope": "35Cl", "quadrupole_coupling_size_MHz": 12.5, "highest_NQR_line_MHz": 6.54}}}, "ground_state": {"method": "r²SCAN+rVV10", "program": "dft", "energy_above_hull_meV_per_atom": 9, "magnetic_order": "none"}, "notes_on_the_results": {"notes": ["By Löwdin's projections, Cl's p orbital along the axis of Vzz holds 1.88 electrons, and the two across it 1.76 each on average. These counts move charge from anions to cations, so they compare only between sites with like neighbours, and to about 0.03 electron. In our tests an imbalance of under 0.2 electron followed the gradient poorly.", "The remaining notes are on the crystal's structure and ground state.", "Learned potentials relaxed some other structures of this formula and put them higher, and DFT didn't calculate them, so one may still be lower."]}, "run_times": {"this_property": ["r²SCAN+rVV10 single point with electric field gradients (16 atoms, 144 k-points): 11 s on 16 vCPUs (Intel Xeon).", "r²SCAN+rVV10 single point (16 atoms, 144 k-points): 27 s on 16 vCPUs (Intel Xeon).", "Together these used 10 vCPU-minutes."]}}